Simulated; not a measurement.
{"formula": "Ba5Ta2O10", "space_group": "Cmc2_1", "property": "vacancy", "of": {"defect": "O vacancy", "site": ["O", "4a", 0, 0.0718, 0.1334], "charge": 0}, "method": {"name": "r²SCAN supercell, relaxed in a fixed cell", "program": "dft", "known_error": "In 25 pure metals the vacancy's energy was 0.3 eV from the measured one on average and up to 1.1 eV off, and O's in twelve oxides 0.8 eV and up to 1.9; no alloy or metallic compound was checked, and of magnetic compounds only two oxides, whose O vacancies were 0.3 and 0.9 eV too high."}, "notes": ["It is in a supercell of 102 atoms that repeats every 10.5 Å.", "In the compound the chemical potential of O is at most its element's, and wherever it is lower, the vacancy costs less by as much.", "Only the neutral defect was calculated, though in a crystal with a gap a charged one may cost less.", "An element's sites are numbered in the order in which the structure lists them.", "The values leave out spin–orbit coupling.", "The remaining notes are on the crystal's structure and ground state.", "In a wide-gap oxide of Ti, V, Nb, Ta, Mo or W, the gap in r²SCAN is typically 0 to 15% below the measured edge of absorption, by our tests."], "caution": "Some of these results are doubtful; see the notes after them.", "values": {"formation_energy_with_its_atom_put_in_its_element_eV": 5.25, "the_same_with_no_atom_moved_eV": 5.75, "element_as": "O₂ molecules", "change_of_net_moment_muB": 0.0}, "structure": {"cell": {"a": 6.058, "b": 10.594, "c": 18.192}, "sites": [["Ba", "4a", 0, -0.0014, 0], ["Ba", "4a", 0, 0.0067, 0.2686], ["Ba", "4a", 0, 0.3138, 0.1122], ["Ba", "4a", 0, 0.3256, 0.8854], ["Ba", "4a", 0, 0.3442, 0.6567], ["Ta", "4a", 0, 0.3328, 0.4637], ["Ta", "4a", 0, 0.3434, 0.3033], ["O", "4a", 0, 0.0718, 0.1334], ["O", "4a", 0, 0.1941, 0.3734], ["O", "4a", 0, 0.475, 0.5259], ["O", "4a", 0, 0.4863, 0.7651], ["O", "8b", 0.2198, 0.4078, 0.3882], ["O", "8b", 0.2299, 0.2368, 0.5094], ["O", "8b", 0.2389, 0.2851, 0.2451]], "relaxed_in": "r²SCAN", "starting_structure": "a guess, made by putting other elements into another crystal's structure, and relaxing or resizing it with learned potentials"}, "ground_state": {"method": "r²SCAN", "program": "dft", "energy_above_hull_meV_per_atom": 5, "magnetic_order": "none"}, "notes_on_the_results": {"notes": ["Another defect let the crystal relax to a form that is 3 meV per atom lower, so the crystal is unstable at 0 K.", "Of the sites that DFT relaxed, the cheapest is O1.", "Relaxing moves the nearest atoms: 3 Ba by 0.19 Å outwards on average. The distances that shorten by 0.4 Å or more, to under 3.6 Å, are 4 Ba–O from 3.19 to 2.76 Å and 2 Ba–O from 4.10 to 3.53 Å.", "The crystal's gap in r²SCAN is 3.44 eV, and the vacancy leaves 2.0 electrons in it, about 2.9 eV above the valence band.", "The vacancy is set against the supercell relaxed without it, which lies 0.08 eV under the undistorted crystal. A learned potential (PET-OMat) finds the crystal itself ready to distort, as DFT does, so DFT started from the undistorted crystal. Other minima weren't looked for, and one may be lower. Also relaxed: O5, 0.59 eV higher (its largest move is O's 0.58 Å, its shortest new contact is Ba–O at 2.60 Å and its highest filled level lies about 2.3 eV above the valence band); O2, 0.81 eV higher (its largest move is O's 0.48 Å, its shortest new contact is Ba–O at 2.75 Å and its highest filled level lies about 2.2 eV above the valence band); O6, 0.83 eV higher (its largest move is O's 1.43 Å, its shortest new contact is Ba–O at 2.61 Å and its highest filled level lies about 2.2 eV above the valence band); O4, 1.07 eV higher; O7, 1.07 eV higher; O3, 1.35 eV higher."]}, "run_times": {"this_property": ["The learned potential PET-OMat, relaxations of a supercell with a vacancy (101 atoms, 7 defect positions): 3.7 min on 16 vCPUs (AMD EPYC).", "r²SCAN relaxation in a fixed cell, 9 runs (3 k-points): from 41 s (102 atoms, 7 steps) to 1.9 min (101 atoms, 20 steps) on 16 vCPUs (AMD EPYC), summing to 9.7 min.", "r²SCAN single point, 18 runs: from 16 s (34 atoms, 48 k-points) to 4.2 min (101 atoms, 16 k-points, spin-polarised) on 16 vCPUs (AMD EPYC), summing to 18 min.", "r²SCAN single point (34 atoms, 9 k-points): 15 s on 4 vCPUs (AMD EPYC).", "Together these used 8.5 vCPU-hours.", "Its runs, timed or not, include those on the perfect crystal, but not any shared ones behind its element's energy."]}}